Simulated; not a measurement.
{"material": "amorphous B₀.₉P₀.₁O₁.₆ on Si", "family": "amorphous insulators on silicon, germanium and other cubic channels", "design": {"channel": "Si", "host": "B", "guest": "P", "share": 0.1, "nitrogen": 0}, "what": "one periodic stack of amorphous B₀.₉P₀.₁O₁.₆ and Si(001), with two interfaces", "formula": "B49O102P5Si88", "method": "A stack is periodic, with two abrupt interfaces on Si(001), and has no native oxide, interlayer, hydrogen or fixed charge. The insulator has just enough extra anions to take the electrons of the faces' cut bonds. The insulator was melted and quenched between the faces by the learned potential PET-MAD, with every mass set to 25 u, under restraints that keep the channel whole, its back bonds free of anions, the anions apart and the film unpolarised. Then r²SCAN relaxed it for up to about eight steps at one k-point, with the channel's inner planes held, and lined up the two sides by the potentials at their atoms. The insulator's edges are medians over 5 cells of the glass alone, which PET-MAD quenched and r²SCAN relaxed. They are from PBE0 with 1/ε∞ of exact exchange, in one snapshot of PET-MAD's zero-point and 300 K vibrations. The channel's edges are HSE06's at r²SCAN's lattice, with the valence edge raised as spin–orbit coupling raises r²SCAN's. The code is our DFT code, but for the channel's lattice and spin–orbit shift and the glass's ε∞, which are VASP's.", "check_against_measurements": {"summary": "This method failed its check, against internal photoemission from one group on 12 channels and photoemission from seven groups on silicon. Between channels, a change in the insulator's conduction edge over the channel's valence edge was 0.68 eV off (root mean square), where 0.5 was allowed and predicting no change gives 0.70. A change of insulator was 0.69 eV off for electrons, against 0.64, and 0.87 for holes, against 0.92. Without silica, both were about twice as far off as predicting no change. Against internal photoemission, the conduction edges of insulators other than silica lay 0.5 eV too low on silicon, on average, and 0.5 eV too high on germanium. Barriers for holes were 0.7 eV too high on average, and Al₂O₃'s and HfO₂'s on silicon 0.9 to 2.3 eV too high. Nine of the alloy channels weren't compared, SiGe among them. The channel's gap, which the barrier for electrons subtracts, is unchecked, as are the density, the permittivity and the bonds.", "properties": {}}, "caveats": ["The potential feels no long-range field, and it sets where the ions near the interface end up, and so the interface's dipole. Melting eight pairs again in r²SCAN moved their mean barriers by up to 0.7 eV, and the standard errors leave that out.", "A stack has a gap if r²SCAN gives it over 0.3 eV at its one k-point. The others are averaged in, and the mean is unsound if they are the majority.", "By our own rule, a cell is partly crystallised if its cations' strongest Bragg peak is over half a perfect crystal's. Glassy ones have 0.15 to 0.4 of it, and some lie between.", "The hybrid's gaps of these glasses can miss those of real films by about 2 eV either way. Silica's is 9.9 eV against a measured 8.9 (Afanas'ev and Stesmans, 2000)."], "this_stack": {"electron_barrier_ev": 3.585, "hole_barrier_ev": 5.806, "r2scan_gap_at_one_k_point_ev": 0.125}, "mean_of_all_stacks": {"electron_barrier_ev": 4.052, "hole_barrier_ev": 5.343, "percent_with_a_gap": 70.0}, "partly_crystallised": false, "strongest_bragg_peak_of_the_cations": 0.211, "mean_atom_of_the_channel_faces": {"bonds_to_insulator_anions": 2.062, "bonds_to_insulator_cations": 0.0, "bonds_along_the_face": 0.0, "share_with_under_four_bonds": 0.0}, "largest_force_left_ev_angstrom": 0.299, "quench_ps": 13.8, "structure_from_learned_potential": {"lattice_angstrom": [[10.88, 0.0, 0.0], [0.0, 10.88, 0.0], [0.0, 0.0, 34.225]], "sites_fractional": [["Si", 0.9673, 0.9653, 0.398], ["Si", 0.2912, 0.2685, 0.3978], ["Si", 0.0239, 0.5272, 0.3951], ["Si", 0.2403, 0.7209, 0.3955], ["Si", 0.5153, 0.0166, 0.3925], ["Si", 0.7398, 0.1988, 0.4094], ["Si", 0.492, 0.4832, 0.3965], ["Si", 0.762, 0.7524, 0.3907], ["Si", 0.1273, 0.3671, 0.3618], ["Si", 0.3782, 0.1267, 0.3541], ["Si", 0.1284, 0.8734, 0.3607], ["Si", 0.3795, 0.6178, 0.3545], ["Si", 0.6346, 0.3649, 0.3595], ["Si", 0.8709, 0.1212, 0.3589], ["Si", 0.6252, 0.8739, 0.3547], ["Si", 0.8805, 0.6208, 0.3531], ["Si", 0.999, 0.2485, 0.3202], ["Si", 0.247, 0.9993, 0.3187], ["Si", 0.0046, 0.7539, 0.3173], ["Si", 0.2465, 0.4939, 0.3181], ["Si", 0.5051, 0.2548, 0.3172], ["Si", 0.7505, 0.0007, 0.3169], ["Si", 0.4983, 0.7498, 0.3168], ["Si", 0.7479, 0.4941, 0.318], ["Si", 0.125, 0.125, 0.2781], ["Si", 0.375, 0.375, 0.2781], ["Si", 0.125, 0.625, 0.2781], ["Si", 0.375, 0.875, 0.2781], ["Si", 0.625, 0.125, 0.2781], ["Si", 0.875, 0.375, 0.2781], ["Si", 0.625, 0.625, 0.2781], ["Si", 0.875, 0.875, 0.2781], ["Si", 0.0, 0.0, 0.2384], ["Si", 0.25, 0.25, 0.2384], ["Si", 0.0, 0.5, 0.2384], ["Si", 0.25, 0.75, 0.2384], ["Si", 0.5, 0.0, 0.2384], ["Si", 0.75, 0.25, 0.2384], ["Si", 0.5, 0.5, 0.2384], ["Si", 0.75, 0.75, 0.2384], ["Si", 0.125, 0.375, 0.1987], ["Si", 0.375, 0.125, 0.1987], ["Si", 0.125, 0.875, 0.1987], ["Si", 0.375, 0.625, 0.1987], ["Si", 0.625, 0.375, 0.1987], ["Si", 0.875, 0.125, 0.1987], ["Si", 0.625, 0.875, 0.1987], ["Si", 0.875, 0.625, 0.1987], ["Si", 0.0, 0.25, 0.1589], ["Si", 0.25, 0.0, 0.1589], ["Si", 0.0, 0.75, 0.1589], ["Si", 0.25, 0.5, 0.1589], ["Si", 0.5, 0.25, 0.1589], ["Si", 0.75, 0.0, 0.1589], ["Si", 0.5, 0.75, 0.1589], ["Si", 0.75, 0.5, 0.1589], ["Si", 0.125, 0.125, 0.1192], ["Si", 0.375, 0.375, 0.1192], ["Si", 0.125, 0.625, 0.1192], ["Si", 0.375, 0.875, 0.1192], ["Si", 0.625, 0.125, 0.1192], ["Si", 0.875, 0.375, 0.1192], ["Si", 0.625, 0.625, 0.1192], ["Si", 0.875, 0.875, 0.1192], ["Si", 0.9989, 0.998, 0.0775], ["Si", 0.2512, 0.2488, 0.0787], ["Si", 1.0, 0.4995, 0.0788], ["Si", 0.2506, 0.7481, 0.0807], ["Si", 0.5028, 0.9989, 0.0804], ["Si", 0.7535, 0.245, 0.0787], ["Si", 0.504, 0.4978, 0.0779], ["Si", 0.752, 0.7477, 0.0764], ["Si", 0.1219, 0.3692, 0.0393], ["Si", 0.3812, 0.124, 0.0403], ["Si", 0.1253, 0.866, 0.0397], ["Si", 0.378, 0.6292, 0.0407], ["Si", 0.6301, 0.3688, 0.0379], ["Si", 0.8731, 0.1193, 0.0362], ["Si", 0.6236, 0.8789, 0.0387], ["Si", 0.8817, 0.6217, 0.0354], ["Si", 0.9851, 0.2606, 0.996], ["Si", 0.2682, 0.9799, 0.0046], ["Si", 0.036, 0.7215, 0.9952], ["Si", 0.2368, 0.5144, 0.0044], ["Si", 0.5248, 0.223, 0.9982], ["Si", 0.7293, 0.0112, 0.9938], ["Si", 0.4722, 0.7797, 0.9998], ["Si", 0.7794, 0.4656, 0.999], ["O", 0.3067, 0.4393, 0.9694], ["B", 0.4309, 0.0112, 0.6176], ["O", 0.3941, 0.3029, 0.6092], ["O", 0.2766, 0.4637, 0.5803], ["B", 0.1668, 0.4276, 0.5658], ["B", 0.8875, 0.1446, 0.7147], ["O", 0.7743, 0.1551, 0.5614], ["O", 0.222, 0.924, 0.5442], ["O", 0.1394, 0.6138, 0.9866], ["P", 0.8269, 0.4145, 0.5397], ["O", 0.1199, 0.8275, 0.6471], ["B", 0.1342, 0.1251, 0.9449], ["O", 0.5275, 0.7649, 0.4547], ["O", 0.138, 0.3103, 0.5549], ["O", 0.3978, 0.7218, 0.8328], ["B", 0.7113, 0.9699, 0.512], ["O", 0.4776, 0.4939, 0.9218], ["B", 0.3101, 0.7568, 0.8075], ["B", 0.7506, 0.7462, 0.6402], ["B", 0.485, 0.7664, 0.8575], ["O", 0.3159, 0.7641, 0.4341], ["B", 0.2835, 0.0606, 0.8967], ["O", 0.9428, 0.6711, 0.578], ["O", 0.7822, 0.909, 0.8427], ["B", 0.4302, 0.8191, 0.4387], ["O", 0.0444, 0.1946, 0.7833], ["B", 0.4691, 0.183, 0.9205], ["O", 0.0754, 0.5125, 0.5601], ["O", 0.8717, 0.6169, 0.9346], ["O", 0.7011, 0.4092, 0.7201], ["B", 0.8268, 0.8349, 0.8134], ["B", 0.5378, 0.8044, 0.6293], ["O", 0.0089, 0.3992, 0.7982], ["O", 0.5274, 0.5511, 0.436], ["O", 0.9552, 0.5461, 0.8486], ["O", 0.1294, 0.6262, 0.4083], ["B", 0.2363, 0.967, 0.832], ["B", 0.7473, 0.6019, 0.9354], ["O", 0.0032, 0.9781, 0.7833], ["O", 0.6309, 0.6109, 0.6988], ["O", 0.307, 0.3356, 0.9035], ["O", 0.8666, 0.2433, 0.8197], ["O", 0.7887, 0.3359, 0.4285], ["O", 0.8794, 0.7239, 0.8198], ["B", 0.6492, 0.6133, 0.5266], ["P", 0.3803, 0.407, 0.9314], ["O", 0.5861, 0.8205, 0.8412], ["O", 0.7153, 0.9475, 0.552], ["O", 0.4985, 0.6927, 0.6162], ["B", 0.7444, 0.3147, 0.7424], ["O", 0.0024, 0.5917, 0.6769], ["B", 0.8941, 0.9653, 0.7632], ["O", 0.8163, 0.8759, 0.7756], ["O", 0.5623, 0.2021, 0.5726], ["O", 0.1439, 0.5768, 0.7346], ["O", 0.2902, 0.2037, 0.4417], ["O", 0.272, 0.6734, 0.6566], ["O", 0.4306, 0.7118, 0.7023], ["B", 0.0543, 0.6262, 0.7135], ["B", 0.6138, 0.4916, 0.7145], ["O", 0.399, 0.0849, 0.4928], ["P", 0.5221, 0.2376, 0.6165], ["O", 0.6647, 0.1853, 0.8363], ["B", 0.9458, 0.7122, 0.9227], ["B", 0.8628, 0.0294, 0.4613], ["O", 0.7044, 0.6756, 0.4254], ["B", 0.5172, 0.6119, 0.5871], ["O", 0.7878, 0.9379, 0.9601], ["O", 0.487, 0.4911, 0.592], ["O", 0.301, 0.9818, 0.8661], ["O", 0.0106, 0.773, 0.951], ["O", 0.1511, 0.6721, 0.5998], ["O", 0.846, 0.7586, 0.6649], ["O", 0.2967, 0.2833, 0.5094], ["P", 0.8992, 0.3719, 0.4559], ["O", 0.3765, 0.389, 0.4029], ["O", 0.7483, 0.6633, 0.609], ["B", 0.9719, 0.2802, 0.8009], ["B", 0.1962, 0.2354, 0.5294], ["B", 0.7442, 0.2405, 0.8116], ["O", 0.0464, 0.2102, 0.9549], ["B", 0.1787, 0.6145, 0.7721], ["O", 0.4951, 0.2871, 0.4703], ["O", 0.4731, 0.7473, 0.8966], ["O", 0.4385, 0.9399, 0.4253], ["O", 0.6181, 0.3037, 0.6373], ["B", 0.5042, 0.6144, 0.7066], ["O", 0.6711, 0.6674, 0.9118], ["O", 0.1688, 0.1027, 0.9071], ["O", 0.1876, 0.0568, 0.9737], ["O", 0.8212, 0.9621, 0.4926], ["O", 0.5302, 0.7156, 0.9622], ["O", 0.953, 0.4899, 0.4362], ["O", 0.9528, 0.1463, 0.6804], ["B", 0.1337, 0.0151, 0.544], ["B", 0.9333, 0.6989, 0.6847], ["O", 0.351, 0.0307, 0.5876], ["O", 0.0553, 0.0584, 0.6264], ["O", 0.6037, 0.1311, 0.4059], ["O", 0.8654, 0.8556, 0.4019], ["P", 0.3817, 0.2202, 0.4778], ["O", 0.5616, 0.6497, 0.5515], ["O", 0.1683, 0.0634, 0.8191], ["O", 0.8553, 0.0011, 0.6031], ["B", 0.0587, 0.6198, 0.5801], ["O", 0.2465, 0.8649, 0.8093], ["B", 0.1624, 0.8895, 0.6799], ["O", 0.7885, 0.116, 0.4464], ["O", 0.8411, 0.2537, 0.7266], ["O", 0.4515, 0.8955, 0.6302], ["B", 0.6788, 0.2338, 0.5602], ["O", 0.3856, 0.0924, 0.9184], ["O", 0.7689, 0.567, 0.5475], ["O", 0.4418, 0.9229, 0.535], ["O", 0.4633, 0.2674, 0.9543], ["O", 0.9868, 0.7349, 0.72], ["O", 0.1097, 0.9975, 0.6903], ["O", 0.5635, 0.2061, 0.8964], ["O", 0.1094, 0.5894, 0.804], ["O", 0.9599, 0.7383, 0.8843], ["O", 0.9912, 0.278, 0.4646], ["O", 0.3666, 0.8805, 0.9861], ["B", 0.6625, 0.9127, 0.8535], ["B", 0.8253, 0.636, 0.5801], ["B", 0.1782, 0.7226, 0.6351], ["B", 0.0705, 0.0767, 0.7948], ["O", 0.2824, 0.6808, 0.7763], ["O", 0.0223, 0.9984, 0.5608], ["B", 0.385, 0.4214, 0.5943], ["O", 0.161, 0.1186, 0.5233], ["O", 0.6238, 0.1201, 0.9836], ["O", 0.6035, 0.0033, 0.4946], ["B", 0.337, 0.9554, 0.5555], ["B", 0.5552, 0.7047, 0.9232], ["O", 0.6561, 0.6171, 0.489], ["B", 0.022, 0.5081, 0.8169], ["B", 0.6187, 0.1322, 0.8688], ["O", 0.8816, 0.3643, 0.9839], ["O", 0.2608, 0.8445, 0.7001], ["B", 0.0358, 0.0662, 0.6663], ["O", 0.6959, 0.2918, 0.7783], ["O", 0.6537, 0.8252, 0.6425], ["O", 0.833, 0.4304, 0.493], ["B", 0.9798, 0.0198, 0.5979], ["O", 0.4857, 0.4947, 0.7203], ["O", 0.7039, 0.5174, 0.9615], ["O", 0.8606, 0.0358, 0.7324], ["B", 0.7804, 0.0314, 0.5731], ["B", 0.3191, 0.7401, 0.6874], ["O", 0.9761, 0.0045, 0.4442], ["B", 0.9301, 0.67, 0.852], ["O", 0.4873, 0.1103, 0.6351], ["B", 0.4855, 0.004, 0.508], ["B", 0.5994, 0.6521, 0.4513], ["O", 0.6151, 0.009, 0.8742], ["O", 0.695, 0.3498, 0.5441]]}, "structure_after_r2scan": {"lattice_angstrom": [[10.88, 0.0, 0.0], [0.0, 10.88, 0.0], [0.0, 0.0, 34.225]], "sites_fractional": [["Si", 0.9682, 0.9608, 0.4004], ["Si", 0.2934, 0.2707, 0.3992], ["Si", 0.024, 0.5289, 0.3968], ["Si", 0.2384, 0.7212, 0.3975], ["Si", 0.5188, 0.0212, 0.3931], ["Si", 0.7514, 0.1834, 0.4134], ["Si", 0.4854, 0.4905, 0.3993], ["Si", 0.7628, 0.7534, 0.3918], ["Si", 0.1268, 0.3677, 0.3639], ["Si", 0.3791, 0.1294, 0.3554], ["Si", 0.1286, 0.8735, 0.3613], ["Si", 0.3766, 0.6206, 0.3549], ["Si", 0.6206, 0.386, 0.3566], ["Si", 0.8734, 0.1187, 0.3598], ["Si", 0.6257, 0.8741, 0.3563], ["Si", 0.8837, 0.6247, 0.3545], ["Si", 0.9998, 0.2494, 0.3209], ["Si", 0.2487, 0.0004, 0.3191], ["Si", 0.0057, 0.7549, 0.3174], ["Si", 0.2462, 0.4928, 0.3189], ["Si", 0.5046, 0.2544, 0.3174], ["Si", 0.7499, 0.9998, 0.3176], ["Si", 0.4993, 0.7509, 0.3174], ["Si", 0.7532, 0.4997, 0.3178], ["Si", 0.125, 0.125, 0.2781], ["Si", 0.375, 0.375, 0.2781], ["Si", 0.125, 0.625, 0.2781], ["Si", 0.375, 0.875, 0.2781], ["Si", 0.625, 0.125, 0.2781], ["Si", 0.875, 0.375, 0.2781], ["Si", 0.625, 0.625, 0.2781], ["Si", 0.875, 0.875, 0.2781], ["Si", 0.0, 0.0, 0.2384], ["Si", 0.25, 0.25, 0.2384], ["Si", 0.0, 0.5, 0.2384], ["Si", 0.25, 0.75, 0.2384], ["Si", 0.5, 0.0, 0.2384], ["Si", 0.75, 0.25, 0.2384], ["Si", 0.5, 0.5, 0.2384], ["Si", 0.75, 0.75, 0.2384], ["Si", 0.125, 0.375, 0.1987], ["Si", 0.375, 0.125, 0.1987], ["Si", 0.125, 0.875, 0.1987], ["Si", 0.375, 0.625, 0.1987], ["Si", 0.625, 0.375, 0.1987], ["Si", 0.875, 0.125, 0.1987], ["Si", 0.625, 0.875, 0.1987], ["Si", 0.875, 0.625, 0.1987], ["Si", 0.0, 0.25, 0.1589], ["Si", 0.25, 0.0, 0.1589], ["Si", 0.0, 0.75, 0.1589], ["Si", 0.25, 0.5, 0.1589], ["Si", 0.5, 0.25, 0.1589], ["Si", 0.75, 0.0, 0.1589], ["Si", 0.5, 0.75, 0.1589], ["Si", 0.75, 0.5, 0.1589], ["Si", 0.125, 0.125, 0.1192], ["Si", 0.375, 0.375, 0.1192], ["Si", 0.125, 0.625, 0.1192], ["Si", 0.375, 0.875, 0.1192], ["Si", 0.625, 0.125, 0.1192], ["Si", 0.875, 0.375, 0.1192], ["Si", 0.625, 0.625, 0.1192], ["Si", 0.875, 0.875, 0.1192], ["Si", 0.9983, 0.9999, 0.0787], ["Si", 0.25, 0.2504, 0.0799], ["Si", 0.9972, 0.5017, 0.0799], ["Si", 0.2543, 0.745, 0.0803], ["Si", 0.502, 0.9985, 0.0812], ["Si", 0.7563, 0.245, 0.0805], ["Si", 0.5018, 0.5005, 0.0786], ["Si", 0.7488, 0.7506, 0.0774], ["Si", 0.1188, 0.3711, 0.0414], ["Si", 0.3807, 0.1265, 0.0426], ["Si", 0.1274, 0.8704, 0.0424], ["Si", 0.3783, 0.6255, 0.0376], ["Si", 0.636, 0.3746, 0.0423], ["Si", 0.8705, 0.1189, 0.0375], ["Si", 0.6216, 0.8802, 0.039], ["Si", 0.8784, 0.6267, 0.0373], ["Si", 0.9794, 0.2646, 0.0002], ["Si", 0.2682, 0.9844, 0.0068], ["Si", 0.0333, 0.7286, 0.0002], ["Si", 0.2255, 0.5143, 0.0046], ["Si", 0.5301, 0.2306, 0.0057], ["Si", 0.7241, 0.0168, 0.9957], ["Si", 0.4715, 0.7841, 0.9997], ["Si", 0.778, 0.4718, 0.0008], ["O", 0.2702, 0.4303, 0.9665], ["B", 0.4265, 0.0663, 0.6243], ["O", 0.402, 0.3554, 0.6052], ["O", 0.2931, 0.5077, 0.5701], ["B", 0.18, 0.4609, 0.5618], ["B", 0.9181, 0.1978, 0.7183], ["O", 0.7796, 0.1795, 0.5633], ["O", 0.2338, 0.9505, 0.5535], ["O", 0.1302, 0.6183, 0.9884], ["P", 0.8248, 0.4368, 0.5383], ["O", 0.117, 0.8448, 0.6541], ["B", 0.1236, 0.1248, 0.9482], ["O", 0.5321, 0.7753, 0.453], ["O", 0.1558, 0.3413, 0.553], ["O", 0.3568, 0.7169, 0.8346], ["B", 0.727, 0.9781, 0.5179], ["O", 0.4605, 0.5162, 0.9351], ["B", 0.2883, 0.7662, 0.8057], ["B", 0.7393, 0.7756, 0.6401], ["B", 0.4522, 0.7636, 0.8564], ["O", 0.3183, 0.7711, 0.4344], ["B", 0.2539, 0.0566, 0.8952], ["O", 0.9365, 0.6769, 0.5872], ["O", 0.7395, 0.9052, 0.8452], ["B", 0.4319, 0.8284, 0.4384], ["O", 0.0714, 0.2556, 0.8049], ["B", 0.4184, 0.2138, 0.9004], ["O", 0.0793, 0.5369, 0.562], ["O", 0.86, 0.6499, 0.9393], ["O", 0.7297, 0.4589, 0.7206], ["B", 0.8282, 0.8855, 0.8183], ["B", 0.5293, 0.8578, 0.6299], ["O", 0.9395, 0.4281, 0.8144], ["O", 0.5225, 0.5574, 0.4388], ["O", 0.933, 0.6031, 0.8544], ["O", 0.13, 0.6257, 0.4125], ["B", 0.2415, 0.9796, 0.8294], ["B", 0.7407, 0.6129, 0.9366], ["O", 0.0231, 0.0432, 0.791], ["O", 0.6292, 0.6352, 0.6906], ["O", 0.351, 0.3193, 0.91], ["O", 0.8574, 0.2292, 0.8128], ["O", 0.7844, 0.3275, 0.4288], ["O", 0.9136, 0.7959, 0.8238], ["B", 0.6502, 0.643, 0.5272], ["P", 0.3934, 0.4042, 0.9444], ["O", 0.5378, 0.8323, 0.837], ["O", 0.7337, 0.9681, 0.5585], ["O", 0.4775, 0.7628, 0.61], ["B", 0.7672, 0.3589, 0.7418], ["O", 0.9795, 0.6135, 0.6788], ["B", 0.9138, 0.0326, 0.7716], ["O", 0.8267, 0.954, 0.7847], ["O", 0.5902, 0.2308, 0.5918], ["O", 0.0972, 0.5792, 0.7403], ["O", 0.3015, 0.2036, 0.4436], ["O", 0.2673, 0.69, 0.6647], ["O", 0.433, 0.7343, 0.7069], ["B", 0.0223, 0.6407, 0.7169], ["B", 0.6304, 0.5249, 0.713], ["O", 0.4147, 0.0938, 0.4962], ["P", 0.5135, 0.2909, 0.6266], ["O", 0.6487, 0.2021, 0.8279], ["B", 0.9324, 0.7481, 0.9296], ["B", 0.8744, 0.0238, 0.4656], ["O", 0.7044, 0.6709, 0.4254], ["B", 0.5152, 0.6713, 0.5857], ["O", 0.7781, 0.9467, 0.9602], ["O", 0.4901, 0.5512, 0.5945], ["O", 0.2554, 0.9619, 0.8685], ["O", 0.0046, 0.7958, 0.9585], ["O", 0.1436, 0.6793, 0.6092], ["O", 0.8369, 0.7891, 0.6642], ["O", 0.3161, 0.2963, 0.5094], ["P", 0.8869, 0.3762, 0.4574], ["O", 0.3744, 0.3934, 0.407], ["O", 0.7329, 0.6904, 0.6095], ["B", 0.9577, 0.3053, 0.8102], ["B", 0.2139, 0.258, 0.5301], ["B", 0.7357, 0.251, 0.8051], ["O", 0.0386, 0.2094, 0.9596], ["B", 0.1462, 0.6184, 0.7759], ["O", 0.511, 0.2894, 0.4697], ["O", 0.4598, 0.7385, 0.895], ["O", 0.439, 0.9513, 0.4271], ["O", 0.5848, 0.3648, 0.6539], ["B", 0.5119, 0.6404, 0.7078], ["O", 0.6603, 0.6621, 0.9104], ["O", 0.146, 0.1026, 0.9093], ["O", 0.1917, 0.061, 0.9745], ["O", 0.8366, 0.9626, 0.4988], ["O", 0.5345, 0.7392, 0.9601], ["O", 0.9431, 0.4905, 0.4367], ["O", 0.9846, 0.1933, 0.6842], ["B", 0.1459, 0.041, 0.5497], ["B", 0.9172, 0.7252, 0.6855], ["O", 0.3673, 0.076, 0.5896], ["O", 0.0715, 0.0861, 0.631], ["O", 0.6108, 0.1339, 0.4075], ["O", 0.863, 0.8557, 0.407], ["P", 0.3964, 0.2255, 0.478], ["O", 0.5695, 0.6992, 0.5509], ["O", 0.2129, 0.0977, 0.8174], ["O", 0.8674, 0.0417, 0.609], ["B", 0.0548, 0.6328, 0.5862], ["O", 0.2559, 0.8877, 0.803], ["B", 0.1645, 0.9115, 0.6852], ["O", 0.7942, 0.1072, 0.4515], ["O", 0.8758, 0.3104, 0.7292], ["O", 0.4569, 0.9562, 0.6398], ["B", 0.6899, 0.2623, 0.5696], ["O", 0.3664, 0.1024, 0.9061], ["O", 0.7668, 0.5931, 0.5484], ["O", 0.4532, 0.944, 0.5422], ["O", 0.4659, 0.3091, 0.9699], ["O", 0.9629, 0.7546, 0.7226], ["O", 0.1149, 0.0217, 0.6952], ["O", 0.5314, 0.2309, 0.8845], ["O", 0.0952, 0.5844, 0.8102], ["O", 0.9448, 0.7881, 0.892], ["O", 0.9767, 0.2878, 0.4721], ["O", 0.3644, 0.8849, 0.9879], ["B", 0.6169, 0.9234, 0.8478], ["B", 0.8167, 0.6544, 0.5831], ["B", 0.1726, 0.737, 0.6429], ["B", 0.1009, 0.1324, 0.8037], ["O", 0.2454, 0.6924, 0.7754], ["O", 0.0326, 0.0289, 0.5658], ["B", 0.3953, 0.4731, 0.5897], ["O", 0.1762, 0.1404, 0.5276], ["O", 0.6225, 0.1295, 0.9865], ["O", 0.618, 0.0046, 0.5001], ["B", 0.3506, 0.9866, 0.5614], ["B", 0.5473, 0.7065, 0.9217], ["O", 0.6529, 0.6308, 0.4899], ["B", 0.9897, 0.5371, 0.8257], ["B", 0.5878, 0.1521, 0.8585], ["O", 0.8798, 0.3696, 0.9865], ["O", 0.2645, 0.8688, 0.705], ["B", 0.0536, 0.0992, 0.6706], ["O", 0.701, 0.319, 0.773], ["O", 0.6473, 0.8596, 0.6429], ["O", 0.8055, 0.4375, 0.4918], ["B", 0.9917, 0.0524, 0.6027], ["O", 0.5105, 0.5297, 0.7282], ["O", 0.7058, 0.5226, 0.9623], ["O", 0.8898, 0.0937, 0.7377], ["B", 0.7926, 0.06, 0.5777], ["B", 0.3198, 0.7621, 0.6933], ["O", 0.9846, 0.0011, 0.4468], ["B", 0.9293, 0.7291, 0.8576], ["O", 0.4538, 0.1729, 0.6448], ["B", 0.4995, 0.0135, 0.5125], ["B", 0.5988, 0.6594, 0.4511], ["O", 0.5687, 0.0299, 0.862], ["O", 0.696, 0.377, 0.5524]]}, "definitions": "The barrier for holes is the channel's valence edge less the insulator's, and that for electrons is the insulator's conduction edge less the channel's. By our own rule, the glass's valence edge passes over one filled level for every 20 anions, which in oxides usually puts it 0.2 to 0.7 eV under the highest, and with nitrogen can put it further. Its conduction edge passes over up to as many empty levels that are spread over fewer than ten atoms.", "run_times": ["r²SCAN and HSE06 on the channel's crystal in our DFT code (8 atoms): 26 s on 16 vCPUs (Intel Xeon).", "melt, quench and vibrations of the glass with PET-MAD, 6 runs (130 atoms): 2,866 to 3,003 s each on 4 vCPUs (AMD EPYC).", "r²SCAN relaxation of the glass in our DFT code, with no result: 2,467 s on 16 vCPUs (Intel Xeon).", "r²SCAN relaxation of the glass in our DFT code, 5 runs (130 atoms): 525 to 730 s each on 16 vCPUs (AMD EPYC, Intel Xeon).", "levels of the glass in our DFT code, once with HSE06 and twice with dielectric-dependent PBE0, 5 runs (130 atoms): 299 to 601 s each on 16 vCPUs (AMD EPYC, Intel Xeon).", "melt and quench of the insulator on the channel with PET-MAD, 10 runs (244 atoms): 558 to 1,752 s each on 16 vCPUs (AMD EPYC, Intel Xeon).", "r²SCAN relaxation of the stack in our DFT code, 10 runs (244 atoms): 106 to 374 s each on 16 vCPUs (AMD EPYC, Intel Xeon)."]}